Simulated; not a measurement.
{"formula": "Y8PtGa2", "space_group": "C2/m", "property": "orbital make-up of the electronic states", "method": {"name": "r²SCAN, with Löwdin's projections of the states", "program": "our DFT code", "known_error": "In our tests on 61 crystals, our DFT code and VASP agreed within 0.05 eV on a centre and 1 point on a share nine times in ten, but another choice of orbitals often changes a share by 10 to 60% of itself, and typically moves a centre by 0.1 eV, or by 0.3 for an early metal's d and 0.7 for a metal's p."}, "notes": ["Our DFT code projects the states on free atoms' orbitals, made orthogonal by Löwdin's method, and our own script averages over energy, so counts and shares are approximate.", "A shell's centre is the mean energy of the middle 80% of its filled states, over all its element's atoms, and its marks are the means around their 10% and 90% points. Its count includes its share of the bonds, so a formally empty shell has one too.", "Energies are from the Fermi level, and states are counted down to −12 eV, or −17 for Y 4d, Ga 4s and Ga 4p. A shell may have gaps between its marks, so its centre is a mean and needn't be a level. Weight in a distant band can pull a mark far out, and the centre too.", "Densities of states are of both spins, and are converged to about 5%, except beside narrow peaks and in dips. Those at the Fermi level are averaged over about 0.1 eV, so beside a steep edge they take in its tail.", "The rest of the states lies in shells that aren't named, such as most elements' outer s, or in no orbital, as between the atoms. Most metals' empty p shells aren't projected on, so their neighbours' counts and shares take in part of that weight.", "The d shell of Y is wide enough to take in part of the neighbours' states, so its weight in the filled states and at the Fermi level can be too high.", "These states are calculated without spin–orbit coupling, which would split Pt 5d."], "structure": {"cell": {"a": 18.898, "b": 4.921, "c": 6.609, "beta": 103.7}, "sites": [["Y", "4i", 0.0894, 0, 0.4523], ["Y", "4i", 0.1559, 0, 0.9873], ["Y", "4i", 0.2872, 0, 0.6687], ["Y", "4i", 0.4726, 0, 0.2122], ["Pt", "2a", 0, 0, 0], ["Ga", "4i", 0.3158, 0, 0.2441]], "relaxed_in": "r²SCAN", "starting_structure": "a calculated one from the Alexandria database"}, "values": {"filled_shells": {"Y 4d": {"electrons_per_atom": 2.0, "centre_eV": -1.44, "lower_mark_eV": -4.3, "upper_mark_eV": -0.3}, "Pt 5d": {"electrons_per_atom": 8.9, "centre_eV": -3.86, "lower_mark_eV": -4.0, "upper_mark_eV": -3.4}, "Ga 4s": {"electrons_per_atom": 1.2, "centre_eV": -6.3, "lower_mark_eV": -6.9, "upper_mark_eV": -4.7}, "Ga 4p": {"electrons_per_atom": 2.6, "centre_eV": -1.72, "lower_mark_eV": -3.0, "upper_mark_eV": -0.6}}, "states_at_the_fermi_level_per_eV_per_atom": 0.72, "mean_states_per_eV_per_atom_in_ranges_from_the_fermi_level": {"−1.5 to 0 eV": 0.85, "−0.3 to 0 eV": 0.73, "0 to 0.3 eV": 0.96, "0 to 1.5 eV": 1.06}, "shares_at_the_fermi_level_percent": {"Y 4d": 80, "Ga 4p": 6, "Pt 5d": 2, "the rest": 11}, "states_at_the_fermi_level_per_eV_per_atom_of_its_element": {"Y 4d": 0.79, "Pt 5d": 0.19, "Ga 4s": 0.015, "Ga 4p": 0.23}}, "ground_state": {"method": "r²SCAN", "program": "our DFT code", "energy_above_hull_meV_per_atom": 83, "magnetic_order": "none"}, "notes_on_the_results": {"notes": ["Within 1.5 eV of the Fermi level the density of states, per eV and atom and averaged over about 0.1 eV, is highest (1.27) at +0.85 eV. Within 1.5 eV of the Fermi level it is lowest (0.67) at −1.35 eV."]}, "run_times": {"this_property": ["Our DFT code, r²SCAN single point with density of states (11 atoms, 384 k-points, 1,960-point k-mesh for the density of states): 78 s on 16 vCPUs (AMD EPYC)."]}}